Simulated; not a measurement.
{"formula": "CsLiCeBr6", "space_group": "P-31c", "property": "relaxed structure and formation energy", "method": {"name": "r²SCAN+rVV10", "program": "dft", "known_error": "On compounds with a large volume per atom in our tests, it missed measured formation enthalpies by 0.06 eV per atom and volumes by 1.7% on average. Its competing phases and elements may have used any of our builds. Put on one zero, their energies agreed within 0.13 meV per atom in nine of ten, but about one magnetic run in fifty ended in another state."}, "notes": ["A learned potential took the relaxation's first steps, and DFT finished it. No distortion of lower symmetry was looked for, except any that an order of spins or orbitals brings, so the crystal may be unstable against one.", "The hull is built from a list of measured and predicted phases of these elements, in the same method. Most of those were relaxed by a learned potential and then loosely by DFT, which in a few left the potential's cell as it was.", "The formation energy is relative to bcc Cs, bcc Li, fcc Ce and solid Br₂.", "Our list of phases has no other structure of this formula, so none was compared.", "r²SCAN leaves the 4f electron of trivalent Ce at the Fermi level, which can make an insulator a metal. A partly filled 4f shell has several states in r²SCAN, and a calculation can end in one that is up to 0.1 eV per atom above the lowest.", "The gap of a halide in r²SCAN+rVV10 is typically 25 to 35% too narrow, by our tests."], "caution": "Some of these results are doubtful; see the notes after them.", "structure": {"cell": {"a": 7.051, "c": 16.289}, "sites": [["Cs", "2b", 0, 0, 0], ["Li", "2c", "1/3", "2/3", 0.25], ["Ce", "2d", "2/3", "1/3", 0.25], ["Br", "12i", 0.0054, 0.3666, 0.1519]], "relaxed_in": "r²SCAN+rVV10", "before_relaxation": {"source": "a calculated one from the Alexandria database", "space_group": "P-31c", "cell": {"a": 7.261, "c": 16.359}, "sites": [["Cs", "2b", 0, 0, 0], ["Li", "2c", "1/3", "2/3", 0.25], ["Ce", "2d", "2/3", "1/3", 0.25], ["Br", "12i", 0.0012, 0.3743, 0.1512]]}}, "values": {"formation_energy_eV_per_atom": -1.818, "energy_above_hull_meV_per_atom": 52, "cohesive_energy_eV_per_atom": 3.56, "band_gap_eV": 1.5, "gap_is_direct": true, "least_direct_gap_eV": 1.5, "density_g_per_cm3": 3.6, "volume_Å3_per_atom": 38.96, "magnetic_order": "none", "dimensions_of_bonding": 3, "is_polar": false, "nearest_neighbours_Å": {"Li–Br": 2.74, "Ce–Br": 2.78, "Cs–Br": 3.56}, "neighbours": {"Cs": "6 Br at 3.56 Å [CsBr₆ octahedron, angles 77 to 103°]", "Li": "6 Br at 2.74 Å [LiBr₆ octahedron, angles 86 to 96°]", "Ce": "6 Br at 2.78 Å [CeBr₆ octahedron, angles 84 to 96°]", "Br": "1 Li at 2.74 Å, 1 Ce at 2.78 Å and 1 Cs at 3.56 Å"}, "lowest_mixture_of_other_formulas": [{"formula": "Cs2CeBr6", "space_group": "Fm-3m", "share_of_atoms": 0.5, "formation_energy_eV_per_atom": -1.992, "structure_is_by_analogy": true}, {"formula": "Li2CeBr6", "space_group": "P-31c", "share_of_atoms": 0.5, "formation_energy_eV_per_atom": -1.749, "structure_is_by_analogy": true}], "energy_above_that_mixture_meV_per_atom": 52}, "notes_on_the_results": {"notes": ["Through its 6 Br, Li shares edges with 3 Ce. Through its 6 Br, Ce shares edges with 3 Li. That count leaves out Cs.", "No moments survive from a start with parallel spins.", "The band gap is direct, at M. The conduction bands are as low at Γ, to within 0.01 eV.", "Its Ce comes out tetravalent, with no moment, which is doubtful in a compound without N, O, F or Cl: in our tests Ce was trivalent in all 30 such compounds that had a gap and a measured structure, though most of their formulas ask for that. So the real crystal, if it exists, may have moments on Ce, and then a narrower gap or none, whatever the method's usual error."]}, "run_times": {"relaxation_and_ground_state": ["The learned potential PET-MAD, first guess at the structure, which DFT may not use (18 atoms): 9 s on 4 vCPUs (Intel Xeon).", "r²SCAN+rVV10 single point (18 atoms, 32 k-points, spin-polarised): 13 s on 16 vCPUs (AMD EPYC).", "r²SCAN+rVV10 relaxation, 2 runs (18 atoms): 9 s (75 k-points, 2 steps) and 14 s (32 k-points, 8 steps) on 16 vCPUs (AMD EPYC).", "r²SCAN+rVV10 single point with band energies, 2 runs (18 atoms, 32 k-points): 7 s (bands at 9 k-points) and 18 s (bands at 29 k-points) on 16 vCPUs.", "Together these used 17 vCPU-minutes."]}}